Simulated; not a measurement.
{"formula": "Hg(IO3)2", "space_group": "P2_1", "property": "dielectric response", "method": {"name": "r²SCAN perturbation theory for the field, and r²SCAN+rVV10 finite displacements for the vibrations, at 0 K", "program": "dft", "known_error": "In our tests against measurements, in r²SCAN, electronic permittivities of main-group and closed-shell compounds were typically 4% too high (65 crystals), and static ones under 20 were 4% off (85, mostly measured at room temperature)."}, "notes": ["The indices and the reflectance, at normal incidence, hold well below the gap and above the vibrations, and the polarisability is by Clausius and Mossotti's relation. A single permittivity is a mean over directions, and the single index and the reflectance follow from the mean electronic permittivity. The principal indices are listed lowest first, and the birefringence is their spread.", "Tensors have x along a and y in the plane of a and b, and a Born tensor is that of the atom at its site's listed position, with a row for each direction of the field. An element's sites are numbered in the structure's order.", "The listed frequencies are harmonic, at Γ and transverse, with each degenerate set given once. Stability away from Γ wasn't calculated.", "The static permittivity is for a cell that keeps its shape, so it leaves out any part from a piezoelectric strain.", "The values leave out spin–orbit coupling.", "The remaining notes are on the crystal's structure and ground state.", "The gap in r²SCAN+rVV10 is typically 20 to 30% too narrow, by our tests."], "values": {"static_permittivity": 13.9, "electronic_permittivity": 4.49, "ionic_permittivity": 9.45, "refractive_index": 2.12, "principal_refractive_indices": [2.07, 2.114, 2.174], "birefringence": 0.103, "reflectance_below_the_gap": 0.129, "electronic_polarisability_Å3_per_formula_unit": 17.9, "static_permittivity_tensor": [[13.4, 0, 1.1], [0, 15.8, 0], [1.1, 0, 12.5]], "electronic_permittivity_tensor": [[4.35, 0, 0.09], [0, 4.72, 0], [0.09, 0, 4.41]], "born_charges_e": [{"site": "Hg", "mean": 2.78, "tensor": [[3.13, 0.31, 0.12], [-0.09, 2.76, -0.34], [0.01, -0.08, 2.45]]}, {"site": "I1", "mean": 4.33, "tensor": [[4.51, 0.91, 0.22], [1.02, 4.11, -0.21], [0.55, -0.25, 4.38]]}, {"site": "I2", "mean": 4.62, "tensor": [[3.39, 0.11, 0.19], [0.54, 5.81, 0.56], [-0.24, 0.72, 4.65]]}, {"site": "O1", "mean": -1.74, "tensor": [[-2.25, 1.09, 0.01], [0.93, -1.79, 0.24], [-0.68, 0.83, -1.19]]}, {"site": "O2", "mean": -1.94, "tensor": [[-1.81, -0.56, -0.53], [-1.33, -2.37, -0.16], [-0.56, 0.04, -1.63]]}, {"site": "O3", "mean": -1.97, "tensor": [[-1.89, 0.53, 0.23], [0.09, -1.9, 1.22], [0.37, 0.65, -2.11]]}, {"site": "O4", "mean": -2.06, "tensor": [[-1.66, 0.22, 0.34], [0.35, -1.89, -0.15], [1.03, -0.5, -2.63]]}, {"site": "O5", "mean": -1.96, "tensor": [[-1.32, -0.46, 0.39], [0.07, -2.42, 0.95], [0.01, 1.06, -2.12]]}, {"site": "O6", "mean": -2.06, "tensor": [[-2.08, 1.22, -0.98], [0.65, -2.3, 0.98], [-0.48, 0.73, -1.8]]}], "infrared_active_frequencies_cm-1": [44, 48, 56, 58, 65, 78, 82, 92, 101, 103, 105, 114, 116, 129, 130, 130, 141, 146, 170, 176, 195, 200, 216, 225, 234, 236, 264, 287, 296, 323, 324, 349, 350, 387, 400, 411, 430, 453, 453, 637, 661, 662, 670, 686, 699, 706, 738, 748, 753, 775, 790], "permittivity_that_each_adds": [1.2, 1.1, 0.24, 1.1, 0.42, 0.0, 0.12, 0.42, 0.07, 0.02, 0.11, 0.24, 0.02, 0.03, 0.15, 0.41, 0.01, 0.04, 0.17, 0.26, 0.08, 0.0, 0.27, 0.12, 0.02, 0.08, 0.05, 0.13, 0.21, 0.3, 0.01, 0.22, 0.15, 0.06, 0.08, 0.0, 0.14, 0.14, 0.15, 0.31, 0.06, 0.38, 0.01, 0.29, 0.01, 0.01, 0.0, 0.01, 0.02, 0.01, 0.01], "other_optical_frequencies_cm-1": [], "highest_polar_longitudinal_frequency_cm-1": 796}, "structure": {"cell": {"a": 5.707, "b": 5.616, "c": 8.915, "beta": 102.88}, "sites": [["Hg", "2a", 0.0792, 0, 0.1724], ["I", "2a", 0.2741, 0.4816, 0.5724], ["I", "2a", 0.4355, 0.5209, 0.1526], ["O", "2a", 0.0355, 0.6902, 0.5812], ["O", "2a", 0.1688, 0.3369, 0.0686], ["O", "2a", 0.2294, 0.3216, 0.7449], ["O", "2a", 0.3109, 0.6704, 0.3022], ["O", "2a", 0.3375, 0.7552, 0.0113], ["O", "2a", 0.4714, 0.1718, 0.3402]], "relaxed_in": "r²SCAN+rVV10", "starting_structure": "a measured one from the Crystallography Open Database"}, "ground_state": {"method": "r²SCAN+rVV10", "program": "dft", "energy_above_hull_meV_per_atom": 0, "magnetic_order": "none"}, "notes_on_the_results": {"notes": ["Of the 9.45 that the ions add to the mean permittivity, 1.20 comes from the vibration at 44 cm⁻¹ (kinetic energy 53% Hg, 27% O and 20% I), 1.10 from that at 48 cm⁻¹ (55% Hg, 26% I and 19% O) and 1.10 from that at 58 cm⁻¹ (41% Hg, 38% I and 21% O). The polar vibrations' mean frequency, weighted by what each adds and taken over inverse squares, is 73 cm⁻¹.", "The lowest optical vibration's kinetic energy is 53% Hg, 27% O and 20% I, and the highest one's 92% O."]}, "run_times": {"this_property": ["r²SCAN+rVV10 finite-difference Γ-point phonons with their ground state (18 atoms, 36 k-points): 3.5 min on 16 vCPUs (Intel Xeon).", "r²SCAN DFPT permittivity and Born charges with their ground state (18 atoms, 36 k-points, further k-points of its own for the field's response): 19 s on 16 vCPUs (Intel Xeon).", "Together these used 62 vCPU-minutes."]}}